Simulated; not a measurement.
{"formula": "YAgW2O8", "space_group": "C2/m", "property": "surface energy and band edges", "of": {"face": "(1 1 -1)", "termination": "half a plane of O, with half a plane of O at 0.50 Å and Ag at 1.28 Å beneath it as cut"}, "method": {"name": "r²SCAN on a slab, with HSE06 for the band edges that are marked so", "program": "dft", "known_error": "In our tests on ten faces, ionisation energies were on average 0.4 eV off in HSE06 and 0.8 in r²SCAN, and up to 1.1 and 1.7 too low (MgO), and seven faces' affinities 0.3 and 0.4 eV off on average, and up to 0.9 and 1.2; the surface energy is untested."}, "notes": ["The cut isn't flat, but goes round some atoms.", "The cut breaks 7.8 Y–O (2.32 to 2.36 Å) bonds per nm², besides 11.7 Ag–O (2.67 to 2.75 Å) contacts, for the two new faces together.", "The slab is bare and stoichiometric. A learned potential (PET-OMat) chose its cut and starting positions, from which r²SCAN relaxed it, with its middle held. A reconstruction may have been missed.", "The values leave out spin–orbit coupling.", "The remaining notes are on the crystal's structure and ground state.", "r²SCAN puts Cu's and Ag's filled d levels too high, so such a compound's gap is typically 0.8 to 1.5 eV too narrow, and can close."], "caution": "The crystal's structure or ground state is in some doubt; see the notes after the results.", "values": {"surface_energy_J_per_m2": 0.69, "ionisation_energy_eV": 7.74, "electron_affinity_eV": 4.41, "ionisation_energy_hse06_eV": 8.6, "electron_affinity_hse06_eV": 4.08, "gap_at_face_eV": 3.33, "tensile_surface_stress_averaged_over_directions_N_per_m": 1.5, "outer_atoms_move_out_from_slab_middle_A": {"O": 0.17}}, "structure": {"cell": {"a": 9.884, "b": 10.733, "c": 7.217, "beta": 127.24}, "sites": [["Ag", "4i", 0.1841, 0, 0.5166], ["Y", "4g", 0, 0.1941, 0], ["W", "4h", 0, 0.3334, 0.5], ["W", "4i", 0.2933, 0, 0.0301], ["O", "4i", 0.0596, 0, 0.8672], ["O", "4i", 0.4782, 0, 0.662], ["O", "8j", 0.0485, 0.2337, 0.3524], ["O", "8j", 0.1713, 0.3705, 0.0891], ["O", "8j", 0.2254, 0.3754, 0.7538]], "relaxed_in": "r²SCAN", "starting_structure": "a calculated one from the Materials Cloud three-dimensional crystals database, as copied in the data set Massive Atomic Diversity", "slab": {"atoms": 72, "thickness_A": 17.8, "surface_cell": {"a": 7.3, "b": 7.88, "gamma": 116.8}}}, "ground_state": {"method": "r²SCAN", "program": "dft", "energy_above_hull_meV_per_atom": 0, "magnetic_order": "none"}, "notes_on_the_results": {"notes": ["Another cut of this face gives 0.77 J/m².", "The remaining notes are on the crystal's structure and ground state.", "Learned potentials relaxed some other structures of this formula and put them higher, and DFT didn't calculate them, so one may still be lower."]}, "run_times": {"this_property": ["The learned potential PET-OMat, first guess at the structure, which DFT may not use (24 atoms): 15 s on 4 vCPUs (AMD EPYC).", "The learned potential PET-OMat, screening and relaxations of candidate slabs, 4 runs: from 2.5 min (at most 128 atoms, 1 face) to 23 min (at most 128 atoms, 14 faces) on 16 vCPUs (AMD EPYC), summing to 33 min.", "r²SCAN relaxation in a fixed cell, 8 runs (9 k-points, cell with vacuum): from 22 s (48 atoms, 8 steps) to 76 s (72 atoms, 9 steps) on 16 vCPUs, summing to 5.0 min.", "r²SCAN single point, 10 runs (cell with vacuum): from 6 s (48 atoms, 4 k-points) to 47 s (72 atoms, 9 k-points) on 16 vCPUs, summing to 3.4 min.", "r²SCAN single point, 5 runs: from 15 s (24 atoms, 36 k-points) to 40 s (48 atoms, 4 k-points, cell with vacuum) on 4 vCPUs (Intel Xeon), summing to 2.3 min.", "r²SCAN single point with band energies, 4 runs (72 atoms, 9 k-points, bands at 20 k-points, cell with vacuum): 30 to 95 s each on 16 vCPUs, summing to 3.9 min.", "r²SCAN single point with band energies (24 atoms, 3×3×3 k-mesh, bands at 1 k-point): 15 s on 4 vCPUs (Intel Xeon).", "HSE06 single point with band energies (24 atoms, 3×3×3 k-mesh, bands at 7 k-points): 39 s on 16 vCPUs (AMD EPYC).", "HSE06 single point, 4 runs (48 atoms, 4 k-points, cell with vacuum): 70 s to 1.8 min each on 16 vCPUs (Intel Xeon), summing to 5.4 min.", "Together these used 14 vCPU-hours.", "These runs were for 4 cuts of its faces together."]}}